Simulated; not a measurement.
{"formula": "Zn2NCl", "space_group": "I-42d", "property": "spin–orbit splittings at the band edges", "method": {"name": "r²SCAN with spin–orbit coupling", "program": "dft", "known_error": "In our tests on 11 semiconductors with no atom heavier than tellurium, r²SCAN's split-off energies were typically 5% under the measured ones (in Carrier and Wei, arXiv:cond-mat/0403409), while its gaps are usually too narrow, and its spin splittings have had only one test against measurement (Sakano et al., arXiv:1205.3005)."}, "notes": ["The bands, and so the gap, were made self-consistent with spin–orbit coupling, with no atom moved.", "The remaining notes are on the crystal's structure and ground state.", "The gap in r²SCAN is typically 20 to 30% too narrow, by our tests."], "structure": {"cell": {"a": 5.214, "c": 9.658}, "sites": [["Zn", "8d", 0.1278, 0.25, 0.125], ["N", "4a", 0, 0, 0], ["Cl", "4b", 0, 0, 0.5]], "relaxed_in": "r²SCAN", "starting_structure": "a calculated one from the Open Quantum Materials Database"}, "values": {"r²SCAN_gap_without_the_coupling_eV": 2.24, "r²SCAN_gap_with_the_coupling_eV": 2.23, "valence_top_at": "Γ", "conduction_bottom_at": "Γ", "valence_spin_splitting_meV": 0, "valence_spin_splitting_coefficient_α_eV_Å": "under 0.05", "conduction_spin_splitting_meV": 0, "conduction_spin_splitting_coefficient_α_eV_Å": "under 0.05"}, "measured": ["Measured on Zn2NCl (Pna21): band gap 3.21 eV."], "ground_state": {"method": "r²SCAN", "program": "dft", "energy_above_hull_meV_per_atom": 14, "magnetic_order": "none"}, "notes_on_the_results": {"notes": ["Without the coupling, neither edge is a threefold level that lies clear of the other bands, so no split-off energy is given.", "Spins at the valence edge: the band's two branches lie within 1 meV of each other. Near Γ they have no splitting that is linear in k, or one with a coefficient under 0.05 eV Å. The fit gives about 0.017, which is too small to be resolved here.", "Spins at the conduction edge: the band's two branches lie within 1 meV of each other. Near Γ they have no splitting that is linear in k, or one with a coefficient under 0.05 eV Å.", "The remaining notes are on the crystal's structure and ground state.", "The crystal lies 14 meV per atom above another structure of this formula, one from the Materials Project in space group Pna2_1."]}, "run_times": {"this_property": ["r²SCAN+SOC single point with band energies (8 atoms, 75 k-points, with a search for the band edges over many further k-points): 21 s on 16 vCPUs (Intel Xeon)."]}}